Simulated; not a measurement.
{"formula": "LaMg2Ni", "space_group": "Cmcm", "property": "electron–phonon coupling and superconductivity", "method": {"name": "Harmonic phonons and their coupling to the electrons by linear response in r²SCAN, without spin–orbit coupling, and then the isotropic Eliashberg equations, with an assumed μ* of 0.13, the conventional value (arXiv:cond-mat/9604124), which we take at the phonons' root mean square energy", "program": "dft", "known_error": "In our tests on 39 superconductors it gave 0.3 to 5.5 times the measured transition temperature, and typically 1.3 times, on 20 its λ was typically 1.5 times the value inferred from experiment, and a few metals that hardly superconduct, or don't, got transitions of up to 12 K."}, "notes": ["The mesh of phonons stands for a supercell 13 Å wide. The electrons' smearing of 0.4 eV, with which the phonons were calculated, can hide a weak charge-density wave. For the sums over the Fermi surface, the phonons and their coupling were interpolated onto a much denser mesh.", "Spin fluctuations are left out, and if they are strong here they would lower the transition, or remove it.", "In our test, V and two compounds of Ni got three to five times their measured transitions, and other crystals that are rich in V, Cr or Ni may too.", "Our own script gets the gap at 0 K, which is Δ and not 2Δ, from the isotropic transition by Mitrović's fit, the coherence length from that gap, and the penetration depth from λ and the plasma energy, as means over directions for a crystal without defects."], "caution": "Some of these results are doubtful; see the notes after them.", "structure": {"cell": {"a": 4.308, "b": 10.076, "c": 8.223}, "sites": [["La", "4c", 0, 0.0549, 0.25], ["Mg", "8f", 0, 0.3425, 0.0546], ["Ni", "4c", 0, 0.7818, 0.25]], "relaxed_in": "r²SCAN", "starting_structure": "a measured one from the Crystallography Open Database"}, "values": {"electron_phonon_coupling_lambda": 0.53, "lambda_by_the_element_that_moves": {"La": 0.27, "Mg": 0.11, "Ni": 0.15}, "three_lowest_branches_share_of_lambda_percent": 39, "most_strongly_coupled_share_of_the_zone_that_gives_half_of_lambda_percent": 35, "superconducting_temperature_K": 1.0, "superconducting_temperature_at_other_mu_star_K": {"0.10": 1.6, "0.16": 0.57}, "superconducting_temperature_anisotropic_K": 1.2, "superconducting_temperature_by_mcmillans_formula_K": 1.2, "superconducting_temperature_by_allen_and_dynes_formula_K": 1.2, "superconducting_gap_meV": 0.15, "gap_spread_percent": 75, "london_penetration_depth_nm": 76, "coherence_length_nm": 320, "sommerfeld_coefficient_with_phonon_enhancement_mJ_per_K2_per_mol_of_formula_units": 9.8, "states_of_both_spins_at_fermi_level_per_eV_per_atom": 0.68, "plasma_energy_eV": 3.2, "root_mean_square_fermi_speed_1e6_m_per_s": 0.36, "coupling_weighted_logarithmic_mean_phonon_energy_meV": 10, "coupling_weighted_root_mean_square_phonon_energy_meV": 14, "lambda_times_mean_square_phonon_energy_meV2": 110, "phonon_energy_below_which_half_of_lambda_lies_meV": 9.4, "highest_phonon_energy_meV": 33}, "ground_state": {"method": "r²SCAN", "program": "dft", "energy_above_hull_meV_per_atom": 0, "magnetic_order": "none"}, "notes_on_the_results": {"notes": ["The density of states is averaged over much less than 0.1 eV, and a mean over that range differs from it.", "The anisotropic transition temperature is from equations that let the gap vary over the Fermi surface, and follow the density of states away from the Fermi level. At a quarter of that temperature, the middle 90% of the states at the Fermi level have gaps of 0.11 to 0.24 meV, a spread of 75% of their mean.", "With an eighth of the points on the mesh for the Fermi surface, λ comes out 5% lower, and the transition 0.2 K lower. The density of states on the mesh for the Fermi surface is 4% above the converged one, so λ is probably about as much too high. The figure that is given for the states at the Fermi level is the converged one, and not the mesh's. The phonons' own mesh wasn't refined. At q = (0, 0, 0.5), q = (0, 1, 0.5) and q = (0.5, 0.5, 0) in the reciprocal axes of the cell that is given, where a distortion would double the primitive cell, the phonons are merely interpolated, so an instability there could be missed."]}, "run_times": {"this_property": ["r²SCAN single point, 2 runs (8 atoms): 7 s (72 k-points) and 21 s (540 k-points) on 4 vCPUs (AMD EPYC).", "r²SCAN relaxation (8 atoms, 240 k-points, 2 steps): 8 s on 16 vCPUs (AMD EPYC).", "r²SCAN DFPT electron–phonon coupling with its ground state, Boltzmann resistivity and Eliashberg equations (8 atoms, 324 k-points, 12-point q-mesh, 6,144-point fine k- and q-mesh): 64 min on 60 vCPUs (Intel Xeon).", "Together these used 64 vCPU-hours."]}}